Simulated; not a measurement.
{"title": "Oxidant's insertion, on α-cristobalite SiO₂(101) with 4.9 single silanols per nm²: first SiHCl₃ binds at O–H and loses Cl as HCl; and in this step H₂O₂ puts one oxygen into the grafted atom's bond to H", "sort": "oxidant's insertion", "process": "Steps of this sort occur in a co-reactant's half-cycle of atomic layer deposition. These molecules and this surface are one of many combinations that were calculated for comparison, and need not be a working process.", "equation": "O–SiHCl₂* + H₂O₂ → O–SiCl₂(OH)* + H₂O", "notation": "A star marks what is bound to the surface. The atoms before a grafted atom count the surface's hydrogens that its ligands have taken, and it may be bonded to more.", "surface": "α-cristobalite SiO₂(101) with 4.9 single silanols per nm², carrying the product of O–H* + SiHCl₃ → O–SiHCl₂* + HCl. Its Si atom is bonded to one O of the face's own", "molecules": ["SiHCl₃, trichlorosilane (TCS)", "H₂O₂, hydrogen peroxide"], "series": [{"series": "on α-cristobalite SiO₂(101) with 4.9 single silanols per nm²: first a precursor of Si binds at O–H and loses Cl as HCl; and in this step H₂O₂ puts one oxygen into the grafted atom's bond to H", "what_changes": "the rest of the precursor", "here": "SiHCl₃"}, {"series": "on α-cristobalite SiO₂(101) with 4.9 single silanols per nm²: first SiHCl₃ binds at O–H and loses Cl as HCl; and in this step a molecule puts one oxygen into the grafted atom's bond to H", "what_changes": "the molecule", "here": "H₂O₂"}], "method": {"slab": "The slab was cut from the bulk crystal, with two sheets of tetrahedra. Its lowest layers are held at the bulk's places, and their cut bonds are capped with H. Its top was annealed with the learned potential PET-MAD-S 1.6, and r²SCAN+rVV10 then chose among several forms. The cell has r²SCAN+rVV10's own lattice constants. For this record DFT relaxed all but the 40 held atoms of the slab's 115 (Si₃₃H₁₆O₆₄Cl₂), in a periodic cell of 12.86 by 12.86 Å at 99° (1.63 nm²) that is 27.5 Å high. Any DFT that went into making the slab beforehand, as for its lattice constants, was done in our DFT code, another plane-wave PAW code.", "dft": "Plane-wave PAW DFT in VASP 6.6.1, with a cutoff of 500 eV, the Γ point alone, Gaussian smearing of 0.01 eV and a dipole correction. Each gas is one molecule in a box, at the same cutoff. The PAW datasets are VASP's Cl_h, H_GW, O_GW_new and Si, whose projectors are applied in real space on slabs. Structures were converged on r²SCAN+rVV10's own forces, to 0.03 eV/Å unless a doubt says otherwise, by our optimiser, in which a learned potential only chooses the next point. Each energy is then a single point from a fresh start, with its total moment held at a whole number. Where a closed shell on a slab had orbitals that polarise easily, or a narrow gap, a start with opposed moments was tried too, and a triplet if that won, if the gap was narrow or, in r²SCAN+rVV10, if one atom had filled and empty levels close together. A molecule with a small gap was tried at other total moments. Other methods began from r²SCAN+rVV10's moments, and on a slab kept an open shell's total. The lowest state is given, and that search can miss a lower one. The values in HSE06-D3(BJ), rev-vdW-DF2 and RPBE are such single points on r²SCAN+rVV10's structures, and not those methods' own minima or saddles. RPBE has no dispersion term, so can put a state that dispersion binds, as it does a large adsorbed molecule, far too high. Short launches in RPBE start each run, seed its spins, and print the charges of r²SCAN+rVV10's orbitals, which they then hold still. Their energies and forces, of which VASP can warn, aren't used.", "search": "Paths were searched with the potential PET-MAD (PET-MAD-S 1.6, learned from r²SCAN without spin), with D3(BJ) added. From 1 choice of reacting atoms it relaxed 288 poses with the bonds half made, tried to climb from 43 of them to saddles, and drove the bonds from 20 other starts, and found 16 paths, repeats included. A second learned potential made 184 further searches for saddles and relaxed 200 poses of the adsorbed gas. 6 of the lowest paths were then tried in DFT. The record gives one that runs downhill from the gas if there is one, and otherwise the lowest, preferring those without side reactions. Each saddle has a negative curvature in DFT, and was followed down on both sides. A lower path, or another reaction altogether, may exist. Any barrier between the gas and the path's start wasn't searched for in DFT.", "clusters": "A value “on a cluster” is the slab's in HSE06-D3(BJ), plus the named method's less HSE06-D3(BJ)'s on H4Cl2O3Si, which is cut from each structure around the reacting atoms, with H on its 1 cut bonds. A gas is its own cluster. Those runs are PySCF's, all-electron and scalar-relativistic (X2C), with density fitting and no counterpoise correction. The functionals are in x2c-TZVPPall with added diffuse functions, and the VV10 and rVV10 terms are evaluated on densities that were converged without them. CCSD(T) is on restricted Hartree–Fock orbitals in x2c-TZVPPall, with a frozen core, and without the empty natural orbitals that MP2 and HSE06 hardly fill. MP2 adds those orbitals and the step to x2c-QZVPPall with diffuse functions, without extrapolating. Whatever the cluster leaves out, such as most of a molecule's binding by dispersion, stays the hybrid's. As a test of the cut, the change from r²SCAN+rVV10 to HSE06-D3(BJ) in the reaction energy differs by 0.02 eV between cluster and slab, or 0% of that value. In six other cases, ωB97M-V's values on a cluster lay a mean 0.07 eV (6%) from its values on the whole slab in our DFT code, mostly binding more, and 0.19 eV (25%) for one adsorption.", "zero_point_terms": "They are harmonic, from the vibrations of 9 atoms at and around the reacting bonds, with all the others held. Each is for r²SCAN+rVV10's own states, and needn't suit a method whose value is between others. DFT's are from central differences of 0.03 Å, which soften the turning of an X–H, so that a free H₂'s or HF's reads up to about 200i cm⁻¹. "}, "known_errors": ["This sort of step hasn't been checked against measurements. Where 17 of our saddles' energies from the gas were set against experiments, mostly for small molecules on silicon and metals, r²SCAN+rVV10 was off by 0.38 eV on average (70% of their mean size), and too low in 16. On the same structures the error was 0.30 eV (55%) in rev-vdW-DF2, 0.28 eV (51%) in RPBE. These checks, and any counts of repeated searches, are from calculations in our DFT code, another code. On our DFT code's structures for 81 cases, VASP's barriers and energies differed from that code's by a mean 0.016 eV in r²SCAN+rVV10 (1.4% of their mean size), by 0.009 eV or less in HSE06-D3(BJ) and RPBE (under 1%), and by 0.031 eV in rev-vdW-DF2 (3%). In the 38 quickest of 64 cases that were repeated whole, r²SCAN+rVV10's values differed by a median 0.013 eV (1%). But three of those searches ended with another path or site, and had values up to fourfold, or 1.5 eV, apart.", "In 97 random steps of this kind, searched with one potential, a second search with twice the tries found a path more than 0.1 eV lower, or one with no barrier, in 16, where barriers averaged 0.9 eV. Three slower ones hadn't ended, and neither search can find a mechanism that wasn't among its routes.", "In our DFT code, a finer k-mesh moved barriers and reaction energies by under 0.01 eV on average (under 1%), and by 0.17 eV at most.", "Energies are electronic ones, extrapolated to no smearing, with no zero-point, thermal or entropy terms and no spin–orbit coupling. They hold for this slab and coverage, and the slab's size wasn't varied for this case."], "reacting_bonds": {"site_and_mechanism": "with the oxygen entering the bond", "bonds_to_form": ["Si112–O116", "H113–O116", "H118–O117"], "bonds_to_break": ["Si112–H113", "O116–O117", "O116–H118"]}, "outcome": "Two saddles were found on the path. The path's largest rise is from intermediate 2 to saddle 2.", "values": [{"quantity": "barrier", "definition": "The energy of saddle 1 less that of the adsorbed complex. The path itself starts 0.07 eV above the latter, and no barrier between those two was calculated. The barrier leaves out saddle 2, since the gas's O–O bond has already parted in intermediate 1, which lies 5.1 eV below the reactants in r²SCAN+rVV10.", "eV": {"r²SCAN+rVV10": 0.81, "CCSD(T) on a cluster": null, "HSE06-D3(BJ)": 1.32, "rev-vdW-DF2": 0.66, "RPBE": 0.98, "ωB97M-V on a cluster": null}, "agreement": "The slab's 3 methods with dispersion span 0.66 eV, or 81% of r²SCAN+rVV10's value.", "zero_point_term_to_add_eV": {"r²SCAN+rVV10": -0.1}}, {"quantity": "saddle's energy from the gas", "definition": "The energy of saddle 1 less that of the reactants apart. It's negative where the saddle lies below the gas's level.", "eV": {"r²SCAN+rVV10": 0.09, "CCSD(T) on a cluster": null, "HSE06-D3(BJ)": 0.63, "rev-vdW-DF2": 0.0, "RPBE": 0.69, "ωB97M-V on a cluster": null}, "agreement": "The slab's 3 methods with dispersion span 0.63 eV. RPBE, without dispersion, has the same sign as r²SCAN+rVV10.", "zero_point_term_to_add_eV": {"r²SCAN+rVV10": -0.03}}, {"quantity": "reverse barrier", "definition": "The energy of saddle 1 less that of the path's end. It's the largest such rise on the way back from the path's end.", "eV": {"r²SCAN+rVV10": 5.2, "CCSD(T) on a cluster": null, "HSE06-D3(BJ)": 5.66, "rev-vdW-DF2": 4.78, "RPBE": 5.13, "ωB97M-V on a cluster": null}, "agreement": "The slab's 3 methods with dispersion span 0.88 eV, or 17% of r²SCAN+rVV10's value.", "zero_point_term_to_add_eV": {"r²SCAN+rVV10": -0.11}}, {"quantity": "largest rise"}, {"quantity": "adsorption energy", "definition": "The energy of the adsorbed complex less that of the reactants apart. It's negative where the gas binds, before it reacts. Only places near the reacting sites were searched.", "eV": {"r²SCAN+rVV10": -0.72, "CCSD(T) on a cluster": -0.68, "HSE06-D3(BJ)": -0.69, "rev-vdW-DF2": -0.66, "RPBE": -0.29, "ωB97M-V on a cluster": -0.69}, "agreement": "The slab's 3 methods with dispersion agree on the sign, and span 0.06 eV, or 8% of r²SCAN+rVV10's value. RPBE, without dispersion, has the same sign as r²SCAN+rVV10.", "zero_point_term_to_add_eV": {"r²SCAN+rVV10": 0.07}}, {"quantity": "reaction energy", "definition": "The energy of the products apart less that of the reactants apart. It's negative where the step releases energy. The surface after was relaxed from this path's end, and may not be in its lowest form.", "eV": {"r²SCAN+rVV10": -4.96, "CCSD(T) on a cluster": -5.03, "HSE06-D3(BJ)": -4.9, "rev-vdW-DF2": -4.64, "RPBE": -4.43, "ωB97M-V on a cluster": -4.98}, "agreement": "The slab's 3 methods with dispersion agree on the sign, and span 0.32 eV, or 6% of r²SCAN+rVV10's value. RPBE, without dispersion, has the same sign as r²SCAN+rVV10.", "zero_point_term_to_add_eV": {"r²SCAN+rVV10": 0.03}}, {"quantity": "reaction energy before anything leaves", "definition": "The energy of the path's end less that of the reactants apart.", "eV": {"r²SCAN+rVV10": -5.11, "CCSD(T) on a cluster": -5.15, "HSE06-D3(BJ)": -5.03, "rev-vdW-DF2": -4.77, "RPBE": -4.44, "ωB97M-V on a cluster": -5.11}, "agreement": "The slab's 3 methods with dispersion agree on the sign, and span 0.34 eV, or 7% of r²SCAN+rVV10's value. RPBE, without dispersion, has the same sign as r²SCAN+rVV10.", "zero_point_term_to_add_eV": {"r²SCAN+rVV10": 0.08}}, {"quantity": "desorption energy of what leaves", "definition": "The energy of the products apart less that of the path's end. It includes the surface's relaxation afterwards, and no barrier to it was searched for.", "eV": {"r²SCAN+rVV10": 0.15, "CCSD(T) on a cluster": 0.12, "HSE06-D3(BJ)": 0.13, "rev-vdW-DF2": 0.13, "RPBE": 0.01, "ωB97M-V on a cluster": 0.13}, "agreement": "The slab's 3 methods with dispersion agree on the sign, and span 0.02 eV, or 13% of r²SCAN+rVV10's value.", "zero_point_term_to_add_eV": {"r²SCAN+rVV10": -0.04}}], "rate_constants": {"about": "log₁₀ of rates in s⁻¹ over one saddle at one site, by harmonic transition-state theory. Each takes its method's energies, and r²SCAN+rVV10's quantum vibrations of the atoms that the zero-point terms cover, with those under 50 cm⁻¹ raised to that. The spread is that of the methods with dispersion. It isn't the whole error, since tunnelling, other paths, anharmonic motion and the other atoms' entropy are left out. None is given where a barrier is too low for the theory, or from a molecule that the method binds by under 3kT. They haven't been checked against measurements, and aren't rates of growth or etching.", "tables": [{"of": "From the gas over saddle 1. It's for a free site and an ideal gas at 1 Torr, and holds while adsorbed molecules mostly desorb again. None is given where they would mostly fill the site.", "rates": [{"celsius": 100, "log10_per_second": {"r²SCAN+rVV10": -0.1, "HSE06-D3(BJ)": -7.4, "rev-vdW-DF2": 1.0, "RPBE": -8.2}, "spread_in_decades": 8.4}, {"celsius": 200, "log10_per_second": {"r²SCAN+rVV10": 0.1, "HSE06-D3(BJ)": -5.7, "rev-vdW-DF2": 1.0, "RPBE": -6.3}, "spread_in_decades": 6.7}, {"celsius": 300, "log10_per_second": {"r²SCAN+rVV10": 0.2, "HSE06-D3(BJ)": -4.5, "rev-vdW-DF2": 1.0, "RPBE": -5.1}, "spread_in_decades": 5.5}, {"celsius": 400, "log10_per_second": {"r²SCAN+rVV10": 0.3, "HSE06-D3(BJ)": -3.7, "rev-vdW-DF2": 1.0, "RPBE": -4.2}, "spread_in_decades": 4.7}]}, {"of": "From the adsorbed complex over saddle 1. The molecule can desorb instead, so this doesn't rank gases by how readily they react. Another stretch of the step rises by more than this barrier, so the whole step can be slower.", "rates": [{"celsius": 100, "log10_per_second": {"r²SCAN+rVV10": 2.2, "HSE06-D3(BJ)": -4.6, "rev-vdW-DF2": 4.1, "RPBE": -0.1}, "spread_in_decades": 8.7}, {"celsius": 200, "log10_per_second": {"r²SCAN+rVV10": 4.2, "HSE06-D3(BJ)": -1.2, "rev-vdW-DF2": 5.7, "RPBE": 2.4}, "spread_in_decades": 6.9}, {"celsius": 300, "log10_per_second": {"r²SCAN+rVV10": 5.5, "HSE06-D3(BJ)": 1.1, "rev-vdW-DF2": 6.8, "RPBE": 4.0}, "spread_in_decades": 5.7}, {"celsius": 400, "log10_per_second": {"r²SCAN+rVV10": 6.5, "HSE06-D3(BJ)": 2.7, "rev-vdW-DF2": 7.5, "RPBE": 5.2}, "spread_in_decades": 4.8}]}, {"of": "Backwards from the path's end over saddle 1. The molecule can desorb instead, so this doesn't rank gases by how readily they react.", "rates": [{"celsius": 100, "log10_per_second": {"r²SCAN+rVV10": -58.2, "HSE06-D3(BJ)": null, "rev-vdW-DF2": null, "RPBE": null}}]}]}, "notes": ["Where two minima follow each other on the path, the saddle between them wasn't located. They can differ in conformation or in bonding.", "A separate search over sites and conformers found no product of this equation alone that lies more than 0.05 eV below this path's.", "CCSD(T) on a cluster gave no energy for saddle 1. A closed shell or a doublet on the cluster can't stand for the slab's spin.", "ωB97M-V on a cluster gave no energy for saddle 1. A closed shell or a doublet on the cluster can't stand for the slab's spin.", "HSE06-D3(BJ)'s exact exchange is on VASP's coarser grid (PRECFOCK = Fast). "], "states": {"about": "All of these are r²SCAN+rVV10's, unless a key names another method. An atom's number is its place in the cell, and a bonded neighbour is any atom within about 1.3 times the sum of the covalent radii, which at a saddle can be a mere contact. Energies count from the surface before the step, with any arriving gas far away. An imaginary wavenumber is from DFT's curvature along a direction that the optimiser's model gave, so its size is roughly a lower limit. Stiff vibrations are the harmonic ones above 1300 cm⁻¹, of the atoms around the reacting bonds alone. A slab's gap and edges are those of the whole thin slab at its k-points, surface states and underside included, so they aren't the material's own. Where a molecule has no bound empty level, its LUMO is a state of its box. The dipole is the whole cell's, and is positive where its positive end is on top. Bader's charges are from VASP's smooth valence density, in basins that critic2 found, and in tests lay up to 0.23 e from those of our DFT code (about 6% of Si's, and 10% of H's). ", "in_order": [{"state": "the surface before the step", "is": "a minimum", "lengths_Å": {"Si112–H113": 1.46}, "stiff_vibrations_per_cm": [2312], "bonded_neighbours_Å": {"Si112": "H113 1.46, O105 1.60, Cl115 2.04, Cl114 2.05", "H113": "Si112 1.46"}, "bader_charges_e": {"Si112": 2.92, "H113": -0.6}, "gap_eV": {"r²SCAN+rVV10": 6.71, "HSE06-D3(BJ)": 7.79}, "band_edges_from_the_vacuum_eV": {"r²SCAN+rVV10": {"highest_filled": -8.08, "lowest_empty": -1.37}, "HSE06-D3(BJ)": {"highest_filled": -9.01, "lowest_empty": -1.22}}, "dipole_e_Å": 0.06}, {"state": "the arriving gas", "is": "a molecule of H₂O₂", "lengths_Å": {"H118–O117": 1.88, "O116–O117": 1.45, "O116–H118": 0.97}, "stiff_vibrations_per_cm": [1327, 1430, 3727, 3729], "bonded_neighbours_Å": {"O116": "H118 0.97, O117 1.45", "O117": "H119 0.97, O116 1.45", "H118": "O116 0.97"}, "bader_charges_e": {"O116": -0.61, "O117": -0.62, "H118": 0.61}, "homo_lumo_gap_eV": {"r²SCAN+rVV10": 5.93, "HSE06-D3(BJ)": 7.35}}, {"state": "the adsorbed complex", "is": "a minimum off the path, the lowest that was found with the gas whole, which may lie at another site", "energy_eV": -0.72, "lengths_Å": {"H118–O117": 1.9, "O116–O117": 1.45, "O116–H118": 0.99, "H118–O100": 1.73, "O117–H103": 1.85}, "stiff_vibrations_per_cm": [1329, 1528, 2312, 3349, 3728], "bonded_neighbours_Å": {"O100": "H104 0.97, Si76 1.64", "H103": "O99 0.97", "O116": "H118 0.99, O117 1.45", "O117": "H119 0.97, O116 1.45", "H118": "O116 0.99"}, "bader_charges_e": {"O100": -1.51, "H103": 0.69, "O116": -0.61, "O117": -0.71, "H118": 0.66, "sum over the atoms from the gas": 0.01}, "gap_eV": {"r²SCAN+rVV10": 5.9, "HSE06-D3(BJ)": 7.45}, "dipole_e_Å": 0.31}, {"state": "the path's start", "is": "a minimum", "energy_eV": -0.65, "lengths_Å": {"Si112–O116": 3.03, "H113–O116": 2.55, "H118–O117": 1.9, "Si112–H113": 1.46, "O116–O117": 1.45, "O116–H118": 0.98}}, {"state": "saddle 1", "is": "a saddle", "energy_eV": 0.09, "lengths_Å": {"Si112–O116": 1.79, "H113–O116": 1.58, "H118–O117": 2.06, "Si112–H113": 1.62, "O116–O117": 1.81, "O116–H118": 1.02}, "angles_deg": {"H113–Si112–O116": 55, "O117–O116–Si112": 124, "H118–O116–Si112": 111, "Si112–H113–O116": 68, "O117–O116–H113": 177, "H118–O116–H113": 88, "O116–O117–H118": 30, "O116–H118–O117": 62}, "imaginary_wavenumber_per_cm": 400, "stiff_vibrations_per_cm": [1322, 1674, 2809, 3767], "bonded_neighbours_Å": {"Si112": "O105 1.61, O116 1.79, H113 1.62, Cl115 2.03, Cl114 2.08", "H113": "Si112 1.62", "O116": "H118 1.02, Si112 1.79", "O117": "H119 0.97", "H118": "O116 1.02"}, "bader_charges_e": {"Si112": 3.0, "H113": -0.26, "O116": -0.96, "O117": -0.88, "H118": 0.71}, "gap_eV": {"r²SCAN+rVV10": 3.06, "HSE06-D3(BJ)": 3.76}, "dipole_e_Å": -0.06}, {"state": "intermediate 1", "is": "a minimum", "energy_eV": -5.1, "lengths_Å": {"Si112–O116": 1.96, "H113–O116": 0.96, "H118–O117": 3.29, "Si112–H113": 2.54, "O116–O117": 2.35, "O116–H118": 1.0}, "other_bonds_since_the_reactants": "Si112–O117 formed"}, {"state": "intermediate 2", "is": "a minimum", "energy_eV": -5.1, "lengths_Å": {"Si112–O116": 1.95, "H113–O116": 1.0, "H118–O117": 2.57, "Si112–H113": 2.65, "O116–O117": 2.35, "O116–H118": 0.96}, "stiff_vibrations_per_cm": [1637, 3066, 3777, 3809], "bonded_neighbours_Å": {"Si112": "O105 1.62, O117 1.66, O116 1.95, Cl114 2.05, Cl115 2.20", "H113": "O116 1.00", "O116": "H118 0.96, H113 1.00, Si112 1.95", "O117": "H119 0.96, Si112 1.66", "H118": "O116 0.96"}, "bader_charges_e": {"Si112": 3.1, "H113": 0.71, "O116": -1.37, "O117": -1.44, "H118": 0.67}, "gap_eV": {"r²SCAN+rVV10": 6.09, "HSE06-D3(BJ)": 6.88}, "dipole_e_Å": 0.04, "other_bonds_since_the_reactants": "Si112–O117 formed"}, {"state": "saddle 2", "is": "a saddle", "energy_eV": -4.05, "lengths_Å": {"Si112–O116": 1.74, "H113–O116": 0.99, "H118–O117": 1.22, "Si112–H113": 2.44, "O116–O117": 2.13, "O116–H118": 1.2}, "angles_deg": {"H113–Si112–O116": 20, "O117–O116–Si112": 57, "H118–O116–Si112": 83, "Si112–H113–O116": 36, "O117–O116–H113": 161, "H118–O116–H113": 138, "O116–O117–H118": 28, "O116–H118–O117": 124}, "imaginary_wavenumber_per_cm": 1079, "stiff_vibrations_per_cm": [2016, 3185, 3809], "bonded_neighbours_Å": {"Si112": "O105 1.64, O116 1.74, O117 1.89, Cl114 2.06, Cl115 2.13", "H113": "O116 0.99", "O116": "H113 0.99, H118 1.20, Si112 1.74", "O117": "H119 0.96, H118 1.22, Si112 1.89", "H118": "O116 1.20, O117 1.22"}, "bader_charges_e": {"Si112": 3.1, "H113": 0.7, "O116": -1.44, "O117": -1.39, "H118": 0.66}, "gap_eV": {"r²SCAN+rVV10": 6.11, "HSE06-D3(BJ)": 6.96}, "dipole_e_Å": 0.07}, {"state": "the path's end", "is": "a minimum", "energy_eV": -5.11, "lengths_Å": {"Si112–O116": 1.63, "H113–O116": 0.98, "H118–O117": 0.96, "Si112–H113": 2.21, "O116–O117": 2.98, "O116–H118": 2.09}, "stiff_vibrations_per_cm": [1636, 3431, 3738, 3854], "bonded_neighbours_Å": {"Si112": "O105 1.60, O116 1.63, Cl115 2.02, Cl114 2.02", "H113": "O116 0.98", "O116": "H113 0.98, Si112 1.63", "O117": "H119 0.96, H118 0.96", "H118": "O117 0.96"}, "bader_charges_e": {"Si112": 3.09, "H113": 0.68, "O116": -1.47, "O117": -1.24, "H118": 0.64}, "gap_eV": {"r²SCAN+rVV10": 5.52, "HSE06-D3(BJ)": 6.75}, "dipole_e_Å": -0.41}, {"state": "the surface after the step", "is": "a minimum", "lengths_Å": {"Si112–O116": 1.62, "H113–O116": 0.98, "Si112–H113": 2.2}, "stiff_vibrations_per_cm": [3491], "bonded_neighbours_Å": {"Si112": "O105 1.60, O116 1.62, Cl114 2.02, Cl115 2.03", "H113": "O116 0.98", "O116": "H113 0.98, Si112 1.62"}, "bader_charges_e": {"Si112": 3.09, "H113": 0.71, "O116": -1.49}, "gap_eV": {"r²SCAN+rVV10": 6.67, "HSE06-D3(BJ)": 7.7}, "band_edges_from_the_vacuum_eV": {"r²SCAN+rVV10": {"highest_filled": -8.36, "lowest_empty": -1.69}, "HSE06-D3(BJ)": {"highest_filled": -9.22, "lowest_empty": -1.52}}, "dipole_e_Å": -0.22}, {"state": "the leaving gas", "is": "a molecule of H₂O", "lengths_Å": {"H118–O117": 0.96}, "stiff_vibrations_per_cm": [1631, 3775, 3878], "bonded_neighbours_Å": {"O117": "H118 0.96, H119 0.96", "H118": "O117 0.96"}, "bader_charges_e": {"O117": -1.22, "H118": 0.61}, "homo_lumo_gap_eV": {"r²SCAN+rVV10": 7.2, "HSE06-D3(BJ)": 7.96}}]}, "structures": {"about": "Positions in Å of the reacting groups and the atoms that hold them, with the vacuum along +z. The slab is periodic in its plane, so two bonded atoms may be printed a cell apart. The minima and saddles are r²SCAN+rVV10's.", "the path's start": "O105 4.93 11.68 14.24; Si112 4.89 12.02 15.82; H113 5.28 10.87 16.63; Cl114 6.18 13.55 16.22; Cl115 3.02 12.66 16.36; O116 3.47 9.35 15.67; O117 2.13 8.99 15.25; H118 4.01 8.85 15.01; H119 1.83 8.48 16.01", "saddle 1": "O105 4.85 11.61 14.15; Si112 5.39 11.17 15.60; H113 5.97 9.73 16.07; Cl114 7.36 11.82 15.63; Cl115 4.47 12.17 17.11; O116 4.42 9.66 15.73; O117 2.68 9.54 15.25; H118 4.65 9.01 14.98; H119 2.37 9.41 16.16", "saddle 2": "O105 4.88 11.61 14.21; Si112 3.97 11.32 15.54; H113 4.21 9.06 14.65; Cl114 5.33 11.08 17.07; Cl115 3.31 13.33 15.78; O116 3.57 9.71 15.04; O117 2.42 10.79 16.48; H118 2.82 9.75 15.98; H119 2.45 10.94 17.43", "the path's end": "O105 5.00 11.63 14.22; Si112 4.34 11.10 15.58; H113 3.79 9.12 14.77; Cl114 5.84 10.55 16.81; Cl115 3.20 12.55 16.41; O116 3.35 9.84 15.28; O117 2.46 9.34 18.08; H118 2.68 9.21 17.15; H119 3.15 8.88 18.56"}, "run_times": ["search for the lowest product with the learned potential PET-MAD and D3(BJ), 2 runs (117 to 119 atoms): 518 to 548 s each on 16 vCPUs (AMD EPYC).", "first guesses at the step's saddles with the learned potential PET-MAD and D3(BJ), 2 runs (117 to 119 atoms): 724 to 794 s each on 16 vCPUs (AMD EPYC).", "relaxations with a learned potential, and not DFT, 3 runs (115 to 119 atoms): 35 to 57 s each on one shared H100.", "checks of the proposed structures with the learned potential PET-MAD and D3(BJ), 3 runs (117 to 119 atoms): 40 to 215 s each on 8 vCPUs (AMD EPYC, Intel Xeon).", "search for the step's paths with the learned potential PET-MAD and D3(BJ) (119 atoms): 10,767 s on 16 vCPUs (AMD EPYC).", "searches for saddles and their ends with a learned potential, and not DFT, 3 runs (119 atoms): 58 to 773 s each on one shared H100.", "single points of a molecule or a capped cluster in HSE06-D3(BJ), ωB97M-V, r²SCAN+rVV10, in a triple-zeta basis, in PySCF, 8 runs (3 to 10 atoms): 12 to 70 s each on 8 vCPUs (AMD EPYC, Intel Xeon).", "CCSD(T) of a molecule or a capped cluster in a triple-zeta basis, with MP2 in a quadruple-zeta one, in PySCF, 8 runs (3 to 10 atoms): 8 to 126 s each on 8 vCPUs (AMD EPYC, Intel Xeon)."]}